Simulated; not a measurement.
{"formula": "C20H13N3S", "space_group": "P-1", "property": "spin–orbit splittings at the band edges", "method": {"name": "r²SCAN with spin–orbit coupling", "program": "dft", "known_error": "In our tests on 11 semiconductors with no atom heavier than tellurium, r²SCAN's split-off energies were typically 5% under the measured ones (in Carrier and Wei, arXiv:cond-mat/0403409), while its gaps are usually too narrow, and its spin splittings have had only one test against measurement (Sakano et al., arXiv:1205.3005)."}, "notes": ["The bands, and so the gap, were made self-consistent with spin–orbit coupling, with no atom moved.", "The crystal has an inversion, which with time reversal keeps every level twofold, so no band's spins are split.", "Coordinates of k are in the reciprocal axes of the conventional cell.", "The remaining notes are on the crystal's structure and ground state.", "In a crystal of molecules, the gap in r²SCAN+rVV10 was typically 35 to 45% narrower than by G₀W₀ in our tests."], "values": {"r²SCAN_gap_without_the_coupling_eV": 2.56, "r²SCAN_gap_with_the_coupling_eV": 2.57, "valence_top_at": "near k = (0.46, 0, 0.21)", "conduction_bottom_at": "zone-boundary point k = (0.5, 0, 0.5)", "valence_spin_splitting_meV": 0, "valence_spin_splitting_coefficient_α_eV_Å": 0, "conduction_spin_splitting_meV": 0, "conduction_spin_splitting_coefficient_α_eV_Å": 0}, "structure": {"cell": {"a": 8.006, "b": 9.76, "c": 10.168, "alpha": 75.33, "beta": 79.49, "gamma": 84.21}, "sites": [["C", "2i", -0.0013, 0.1452, 0.2965], ["C", "2i", 0.0119, 0.5291, 0.1827], ["C", "2i", 0.0281, 0.1843, 0.1522], ["C", "2i", 0.0272, 0.6742, 0.3406], ["C", "2i", 0.0627, 0.4121, 0.7066], ["C", "2i", 0.0646, 0.8704, 0.9229], ["C", "2i", 0.1223, 0.9503, 0.6307], ["C", "2i", 0.1772, 0.5562, 0.1175], ["C", "2i", 0.1878, 0.9663, 0.8522], ["C", "2i", 0.1943, 0.7045, 0.2761], ["C", "2i", 0.2154, 0.0052, 0.7064], ["C", "2i", 0.2669, 0.6446, 0.1639], ["C", "2i", 0.301, 0.042, 0.8967], ["C", "2i", 0.3086, 0.7907, 0.3062], ["C", "2i", 0.3872, 0.1829, 0.5283], ["C", "2i", 0.393, 0.1242, 0.7819], ["C", "2i", 0.4363, 0.1907, 0.3008], ["C", "2i", 0.4625, 0.7968, 0.2218], ["C", "2i", 0.4826, 0.3864, 0.3833], ["C", "2i", 0.4937, 0.3259, 0.2721], ["H", "2i", 0.0295, 0.2818, 0.5726], ["H", "2i", 0.0409, 0.8414, 0.0344], ["H", "2i", 0.0598, 0.5401, 0.8513], ["H", "2i", 0.0717, 0.1911, 0.3528], ["H", "2i", 0.1246, 0.2584, 0.0986], ["H", "2i", 0.1445, 0.9801, 0.5196], ["H", "2i", 0.192, 0.4345, 0.6568], ["H", "2i", 0.2344, 0.5102, 0.0321], ["H", "2i", 0.2781, 0.8467, 0.3877], ["H", "2i", 0.3196, 0.0316, 1.0014], ["H", "2i", 0.433, 0.1381, 0.219], ["H", "2i", 0.4601, 0.6168, 0.832], ["H", "2i", 0.4846, 0.5049, 0.63], ["N", "2i", 0.3404, 0.1043, 0.6639], ["N", "2i", 0.3832, 0.1174, 0.429], ["N", "2i", 0.4278, 0.316, 0.5122], ["S", "2i", 0.4726, 0.6972, 0.0997]], "relaxed_in": "r²SCAN+rVV10", "starting_structure": "a measured one from the Crystallography Open Database"}, "ground_state": {"method": "r²SCAN+rVV10", "program": "dft", "energy_above_hull_meV_per_atom": 224, "magnetic_order": "none"}, "notes_on_the_results": {"notes": ["Without the coupling, neither edge is a threefold level that lies clear of the other bands, so no split-off energy is given.", "The remaining notes are on the crystal's structure and ground state.", "Its volume ends 6% smaller than in the measured structure from which it began. The calculation leaves out thermal and zero-point expansion."]}, "run_times": {"this_property": ["r²SCAN single point, 2 runs (74 atoms): 15 s (18 k-points) and 53 s (60 k-points) on 16 vCPUs (Intel Xeon).", "r²SCAN single point with band energies, 3 runs (74 atoms, 18 k-points): from 28 s (bands at 32 k-points) to 56 s (bands at 94 k-points) on 16 vCPUs (Intel Xeon), summing to 2.0 min.", "r²SCAN+SOC single point with band energies (74 atoms, 18 k-points, with a search for the band edges over many further k-points): 84 s on 16 vCPUs (Intel Xeon).", "Together these used 73 vCPU-minutes."]}}